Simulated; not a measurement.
{"formula": "Ba2RhOF6", "space_group": "Cc", "property": "band gap", "method": {"name": "HSE06, without phonons or spin–orbit coupling", "program": "dft", "known_error": "We have no test on such magnets, and in our tests on 44 magnetic insulators of 3d metals HSE06 missed the measured gap by 0.7 eV on average."}, "notes": ["In our tests on eight semiconductors of Ru or Ir, HSE06's gaps were 0.3 eV wider than measured on average, and r²SCAN's were the nearer in six.", "Coordinates of k are in the reciprocal axes of the conventional cell.", "The remaining notes are on the crystal's structure and ground state.", "r²SCAN can choose the wrong magnetic order, or give one to a crystal that really has none."], "structure": {"cell": {"a": 11.445, "b": 9.377, "c": 7.035, "beta": 125.48}, "sites": [["Ba", "4a", 0, 0.1208, 0], ["Ba", "4a", 0.2022, 0.3291, 0.6559], ["Rh", "4a", 0.3762, 0.003, 0.5402], ["O", "4a", 0.368, 0.0738, 0.783], ["F", "4a", 0.0026, 0.1479, 0.3754], ["F", "4a", 0.0635, 0.4082, 0.1753], ["F", "4a", 0.1863, 0.089, 0.8893], ["F", "4a", 0.2796, 0.185, 0.3779], ["F", "4a", 0.318, 0.4619, 0.0504], ["F", "4a", 0.4762, 0.1721, 0.2089]], "relaxed_in": "r²SCAN", "starting_structure": "a guess, made by putting other elements into another crystal's structure, and relaxing or resizing it with learned potentials"}, "values": {"band_gap_eV": 1.83, "gap_type": "direct", "valence_top_at": "zone-boundary point k = (1, 0, −0.5)", "conduction_bottom_at": "zone-boundary point k = (1, 0, −0.5)", "least_direct_gap_eV": 1.83, "sizes_of_the_largest_moments_within_atomic_spheres_μB": {"O": 0.42}}, "ground_state": {"method": "r²SCAN", "program": "dft", "energy_above_hull_meV_per_atom": 3, "band_gap_eV": 0.48, "magnetic_order": "antiferromagnetic"}, "notes_on_the_results": {"notes": ["The valence bands are as high at the zone-boundary point k = (0.5, 0.5, −0.5), to within 0.01 eV.", "The conduction bands are as low at the zone-boundary point k = (0, 0, 0.5), to within 0.01 eV."]}, "run_times": {"this_property": ["HSE06 single point with band energies (20 atoms, 3×3×3 k-mesh, bands at 8 k-points, spin-polarised): 2.6 min on 16 vCPUs (AMD EPYC)."]}}